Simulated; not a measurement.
{"material": "amorphous Ge₃₇Se₆₃", "family": "infrared chalcogenide glasses", "design": {"base": "Ge", "second": "Se", "second_percent": 63, "third": null, "third_percent": 0, "fourth": null, "fourth_percent": 0}, "nominal_atomic_percent": {"Ge": 37.0, "Se": 63.0}, "method": "One cell of this glass, which learned potentials quenched from the melt and DFT then relaxed. One cell's values scatter about the glass's. The melts were cooled under a load, which was chosen to bring six trial glasses near their measured densities. So fast a quench leaves more disorder than a real glass has, and the composition may really crystallise or unmix. VASP then calculated the cells in r²SCAN+rVV10 at one k-point, without spin. A cell counts as relaxed if no force is over 0.15 eV/Å. A learned potential proposes how the ions follow a strain or a field, and directions in which it slides are pinned. That can leave one cell's modulus a fifth too high. The moduli are Voigt's averages, an upper bound. Neighbours are counted within 0.4 Å of the sum of their covalent radii but not across four-membered rings, and their means are over the atoms. The mean bond length averages each kind of bond's median. The formation energy is from the elements' crystals and molecules, whose runs had their own cutoff and k-meshes, with no correction. The electrons' responses are plain r²SCAN's. The spectrum is of independent electrons on a finer mesh, with the empty bands raised by HSE06's shift. Tauc's line is fitted where α is 100,000 to 400,000 per cm. The index is at 1550 nm, from that spectrum alone. The index leaves out the defects' absorption, below the Tauc gap or under 0.25 eV in r²SCAN. A nearly gapless cell's index can be a fifth from the others'.", "check_against_measurements": {"summary": "Against measurements on chalcogenide films and glasses, this method's mean error, and its root-mean-square error in a change, were: density 3% low and 4% (32 cases, and 1 with no value); Young's modulus 14% low and 20% (32 cases); index 7% high and 11% (18 cases); dielectric constant κ 4% high and 24% (8 cases, and 2 with no value); Tauc gap 22% low and 29% (27 cases). Over amorphous materials of all sorts, they were 1% high and 2% for 50 bond lengths, and 1% high and 13% for 53 coordination numbers. Between like materials the Tauc gap did no better than predicting no change. There were too few cases to judge dielectric constant κ. No formation energy or thermal conductivity was compared.", "properties": {"density": {"bar": "met", "least_change_taken_as_resolved": "10%"}, "Young's modulus": {"bar": "missed, with an error in a change of 20%, against a bar of 13% and 44% for predicting no change", "least_change_taken_as_resolved": "22%"}, "refractive index": {"bar": "missed, with an error in a change of 11%, against a bar of 3.5% and 22% for predicting no change", "least_change_taken_as_resolved": "13%"}, "mean bond length": {"bar": "missed, with an error in a change of 2.7% among films, against a bar of 2% and 22% for predicting no change", "least_change_taken_as_resolved": "4%"}, "mean coordination number": {"bar": "missed, with an error in a change of 13% (15% among films), against a bar of 10% and 69% for predicting no change", "least_change_taken_as_resolved": "17%"}}, "failed": {"Tauc gap, between like materials": "an error in a change of 29%, against a bar of 9% and 24% for predicting no change"}}, "atoms_in_the_cell": {"Ge": 37, "Se": 63}, "density_g_per_cm3": 4.405, "youngs_modulus_gpa": 18.653, "mean_coordination": 2.72, "mean_bond_length_angstrom": 2.395, "formation_energy_ev_per_atom": -0.191, "static_dielectric_constant": 10.919, "refractive_index": 2.682, "tauc_gap_ev": 1.475, "bulk_modulus_gpa": 15.579, "shear_modulus_gpa": 7.172, "electronic_dielectric_constant": 6.903, "hse06_gap_between_levels_at_gamma_ev": 1.424, "failures": [], "structure_from_the_learned_potential": {"cubic_cell_side_angstrom": 14.227, "positions_angstrom": {"Ge": [[5.025, 6.521, 10.393], [2.197, 8.683, 8.543], [13.917, 13.335, 12.663], [6.984, 4.645, 2.137], [9.493, 10.79, 5.86], [1.652, 0.146, 6.56], [6.041, 11.72, 2.016], [7.592, 7.586, 7.058], [4.668, 5.029, 14.173], [12.264, 5.344, 9.717], [13.149, 6.988, 2.842], [5.788, 1.261, 7.132], [7.871, 13.188, 0.139], [1.459, 9.522, 5.381], [13.879, 7.119, 7.223], [9.672, 7.856, 10.053], [2.315, 11.615, 12.735], [12.114, 2.366, 3.312], [0.973, 11.697, 8.803], [0.709, 5.43, 11.482], [4.139, 13.417, 9.872], [11.825, 12.514, 6.693], [6.865, 9.476, 4.678], [11.337, 8.063, 0.089], [1.667, 2.796, 0.908], [12.649, 2.147, 11.08], [7.748, 6.657, 13.182], [7.211, 4.161, 5.691], [2.421, 5.5, 3.112], [13.341, 9.939, 2.153], [12.69, 1.617, 6.207], [4.539, 2.581, 3.958], [5.144, 2.825, 10.354], [7.27, 0.829, 11.611], [11.849, 1.721, 0.305], [8.463, 10.063, 12.248], [2.645, 10.661, 2.184]], "Se": [[2.107, 5.242, 0.539], [2.943, 7.9, 10.63], [11.04, 6.454, 2.062], [13.346, 3.339, 1.401], [5.975, 11.881, 13.867], [11.039, 6.902, 8.36], [0.044, 11.012, 12.319], [0.078, 8.074, 1.026], [7.87, 5.334, 7.64], [7.537, 2.806, 10.376], [13.283, 0.497, 4.167], [12.521, 6.006, 11.908], [7.849, 8.989, 8.92], [10.219, 1.777, 2.032], [8.003, 12.996, 2.478], [14.107, 9.029, 8.859], [1.964, 13.92, 13.201], [11.397, 3.167, 9.294], [10.948, 12.058, 4.511], [4.008, 12.488, 2.933], [0.528, 2.875, 11.751], [4.896, 4.48, 5.314], [6.013, 2.43, 2.129], [5.359, 6.272, 2.049], [2.948, 8.76, 3.529], [3.212, 9.956, 14.21], [2.223, 2.843, 3.494], [13.053, 8.892, 4.326], [4.792, 0.755, 11.692], [9.091, 8.44, 5.167], [14.197, 12.288, 6.514], [0.078, 5.32, 3.973], [8.261, 4.641, 0.116], [11.262, 10.385, 1.212], [5.546, 8.003, 5.95], [4.364, 2.833, 8.16], [8.799, 5.952, 11.17], [11.513, 3.484, 5.304], [3.933, 11.304, 10.955], [5.433, 7.231, 12.844], [12.569, 13.7, 0.371], [3.755, 4.468, 11.225], [9.616, 12.407, 12.822], [0.399, 2.099, 7.389], [0.249, 5.251, 8.864], [11.12, 0.374, 7.498], [6.087, 13.479, 8.448], [10.862, 2.52, 12.596], [6.406, 9.415, 2.405], [10.554, 10.938, 7.954], [4.678, 0.531, 5.183], [10.718, 9.507, 11.302], [8.537, 4.958, 3.919], [2.082, 0.025, 9.13], [7.236, 11.568, 5.706], [3.033, 10.72, 7.612], [0.574, 11.792, 2.344], [2.153, 7.284, 6.594], [8.705, 8.52, 0.063], [7.765, 1.252, 13.852], [7.929, 2.007, 6.432], [8.356, 13.08, 10.847], [12.857, 14.021, 10.651]]}}, "structure_relaxed_by_dft": {"cubic_cell_side_angstrom": 14.241, "positions_angstrom": {"Ge": [[5.15, 6.501, 10.446], [2.217, 8.652, 8.565], [13.965, 13.418, 12.737], [7.061, 4.605, 2.351], [9.494, 10.957, 5.383], [1.8, 0.029, 6.917], [5.937, 11.709, 1.964], [8.041, 7.327, 6.94], [4.758, 4.958, 0.026], [12.286, 5.399, 9.822], [13.1, 7.105, 2.814], [5.646, 1.056, 7.083], [7.897, 13.179, 0.157], [1.365, 9.509, 5.437], [13.88, 7.101, 7.229], [9.55, 7.807, 10.086], [2.341, 11.63, 12.76], [12.231, 2.434, 3.36], [0.771, 11.584, 8.807], [0.816, 5.445, 11.497], [4.142, 13.359, 9.953], [11.804, 12.605, 6.571], [6.935, 9.404, 4.513], [11.254, 8.104, 0.031], [1.699, 2.906, 0.841], [12.703, 2.202, 11.13], [7.792, 6.636, 13.341], [7.113, 4.057, 5.961], [2.482, 5.627, 3.092], [13.259, 10.068, 2.068], [12.893, 1.653, 6.257], [4.501, 2.603, 3.98], [5.222, 2.729, 10.311], [7.398, 0.774, 11.625], [11.901, 1.846, 0.33], [8.43, 10.033, 12.227], [2.557, 10.711, 2.169]], "Se": [[2.197, 5.385, 0.498], [2.982, 7.851, 10.625], [11.02, 6.46, 2.04], [13.403, 3.475, 1.429], [5.944, 11.993, 13.822], [10.953, 6.789, 8.414], [0.04, 11.078, 12.372], [0.008, 8.187, 0.986], [7.34, 5.13, 8.004], [7.612, 2.637, 10.199], [13.45, 0.583, 4.178], [12.671, 6.094, 11.998], [7.707, 8.752, 9.013], [10.306, 1.862, 2.096], [7.967, 12.878, 2.495], [14.118, 8.983, 8.942], [2.008, 13.925, 13.307], [11.45, 3.208, 9.358], [10.986, 12.48, 4.338], [3.91, 12.56, 2.86], [0.599, 2.879, 11.76], [4.831, 4.45, 5.371], [6.095, 2.388, 2.254], [5.435, 6.231, 2.135], [2.811, 8.82, 3.545], [3.212, 9.969, 14.237], [2.212, 2.974, 3.409], [12.894, 9.065, 4.241], [4.922, 0.703, 11.74], [9.273, 8.904, 4.258], [14.187, 12.334, 6.466], [0.099, 5.484, 3.939], [8.355, 4.65, 0.324], [11.204, 10.49, 1.065], [5.807, 7.953, 5.934], [4.262, 2.617, 8.191], [8.895, 5.882, 11.383], [11.707, 3.541, 5.368], [3.974, 11.245, 11.005], [5.451, 7.155, 12.972], [12.62, 13.84, 0.427], [3.896, 4.377, 11.258], [9.643, 12.298, 12.87], [0.607, 2.142, 7.4], [0.241, 5.271, 8.882], [11.293, 0.442, 7.557], [5.934, 13.277, 8.37], [10.925, 2.655, 12.639], [6.037, 9.406, 2.306], [10.452, 10.941, 7.583], [4.371, 0.516, 5.148], [10.683, 9.463, 11.296], [8.515, 4.92, 4.221], [2.016, 14.171, 9.479], [7.195, 11.622, 5.431], [2.906, 10.755, 7.647], [0.51, 11.898, 2.26], [2.15, 7.265, 6.594], [8.66, 8.564, 0.167], [7.889, 1.236, 13.868], [7.743, 1.761, 6.262], [8.463, 13.018, 10.879], [12.893, 14.084, 10.721]]}}, "run_times": ["melt and quench on a learned NEP in LAMMPS, and an anneal on PET-MAD-S 1.6, 6 runs (100 atoms): 695 to 2,226 s each on 4 vCPUs (AMD EPYC, Intel Xeon).", "r²SCAN+rVV10 relaxation in VASP, 6 runs (100 atoms): 314 to 1,450 s each on 16 vCPUs (AMD EPYC, Intel Xeon).", "r²SCAN response to a field in VASP, 4 runs (100 atoms): 1,008 to 1,135 s each on 16 vCPUs (Intel Xeon).", "r²SCAN+rVV10 force constants in VASP, 4 runs (100 atoms): 441 to 494 s each on 16 vCPUs (AMD EPYC, Intel Xeon).", "r²SCAN+rVV10 elastic constants in VASP, 6 runs (100 atoms): 695 to 1,020 s each on 16 vCPUs (AMD EPYC, Intel Xeon).", "HSE06 levels in VASP, 4 runs (100 atoms): 159 to 249 s each on 16 vCPUs (AMD EPYC, Intel Xeon).", "r²SCAN optical spectrum in VASP, 4 runs (100 atoms): 367 to 663 s each on 16 vCPUs (AMD EPYC, Intel Xeon)."]}